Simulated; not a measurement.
{"formula": "SrSb3", "space_group": "C2/m", "property": "Bader charges", "method": {"name": "r²SCAN+rVV10, with Bader's analysis of the density", "program": "our DFT code", "known_error": "In our tests on over 100 crystals, our DFT code's and VASP's mean charges of an element differed by 0.01 e in the median, and by about 0.3 e at most, in perchlorates, where our DFT code's match a calculation with all the electrons."}, "notes": ["Sites are numbered by element in the order of the structure's list, and are given only where an element's atoms differ by 0.05 e or more.", "A Bader charge is not an oxidation state: in a salt it's usually smaller, and in an alloy it also counts how the atoms share the space.", "Our own script averages the atoms' charges, and gives any maximum of the density on a bond between two like atoms of a non-metal or metalloid to those atoms.", "Electrons between the atoms, as in an electride, count as an atom's unless the density has a maximum there.", "The values leave out spin–orbit coupling."], "caution": "The crystal's structure or ground state is in some doubt; see the notes after the results.", "values": {"mean_charges_e": {"Sr": 1.41, "Sb": -0.47}, "charges_of_unlike_sites_e": {"Sb1": -0.15, "Sb2": -0.63}, "mean_basin_volumes_Å3": {"Sr": 20.9, "Sb": 35.9}}, "structure": {"cell": {"a": 10.275, "b": 8.473, "c": 6.367, "beta": 111.77}, "sites": [["Sr", "4i", 0.163, 0, 0.3189], ["Sb", "4i", 0.4795, 0, 0.7662], ["Sb", "8j", 0.1378, 0.2196, 0.7892]], "relaxed_in": "r²SCAN+rVV10", "starting_structure": "a calculated one, made by putting other elements into a structure from the Materials Project or the Crystallography Open Database and relaxing it with the learned potential PET-OMat"}, "ground_state": {"method": "r²SCAN+rVV10", "program": "our DFT code", "energy_above_hull_meV_per_atom": 3, "magnetic_order": "none"}, "notes_on_the_results": {"notes": ["The remaining notes are on the crystal's structure and ground state.", "Learned potentials relaxed some other structures of this formula and put them higher, and DFT didn't calculate them, so one may still be lower."]}, "run_times": {"this_property": ["Our DFT code, r²SCAN+rVV10 single point with Bader charges (8 atoms, 336 k-points): 13 s on 16 vCPUs (AMD EPYC)."]}}